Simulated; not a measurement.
{"series": "The resistivity of foreign atoms on the Ir site of IrAl", "what_changes": "the foreign element", "about": "These values are gathered from the members' own records, and the series may have further members that aren't given here. A pair of members is compared in the methods that have both. The methods disagree on it if two put it in opposite orders, each by more than any stated margin, and it's otherwise too close to tell if one is within that margin. Signs are counted likewise. A percentage is null where the mean size is within the margin. Agreement between methods doesn't show that they're right.", "quantities": [{"quantity": "the added resistivity in the dilute limit, in µΩ·cm per at.%, as a mean over directions", "methods_and_checks": ["The cold residual resistivity of a lone relaxed defect, by plane-wave PAW DFT, with no spin–orbit coupling. This method passed its lab check on elemental metals. The main method differed from the measured residual resistivities of 67 solutes and vacancies, in 12 elemental metals, by 30% on average, where our limit for passing is 35%. The 6 vacancies were off by a factor of 1.6 on average (5 too high), and the 12 solutes in cobalt by a factor of 1.6 on average (11 too low). The worst was a magnetic solute, too low by a factor of 4.9 in r²SCAN, but within a quarter in three other functionals. The main method differed from 6 less certain values, among them Ru's only two, by a factor of 2.3 on average. We found no measurement for Rh, Ir or a compound."], "members": [{"member": "H bound to a vacancy on the Ir site", "note": "Spin–orbit coupling, which these values lack, raises the small cell's by 59%.", "r²SCAN": 8.27, "PBEsol": 7.75, "RPBE": 7.64, "LAK": 9.14}, {"member": "N bound to a vacancy on the Ir site", "note": "The small cell's value is 32% higher, so the large one's may not have converged. Its r²SCAN energy of formation is about 0.6 eV lower than in the small cell, and so may not have converged. Spin–orbit coupling, which these values lack, raises the small cell's by 30%.", "r²SCAN": 18.7, "PBEsol": 17.8, "RPBE": 17.0, "LAK": 20.7}, {"member": "O bound to a vacancy on the Ir site", "note": "Its r²SCAN energy of formation is about 0.4 eV lower than in the small cell, and so may not have converged. Spin–orbit coupling, which these values lack, raises the small cell's by 30%.", "r²SCAN": 22.3, "PBEsol": 21.1, "RPBE": 20.6, "LAK": 25.0}, {"member": "F", "note": "The small cell's value is 52% higher, so the large one's may not have converged. Its r²SCAN energy of formation is about 0.4 eV lower than in the small cell, and so may not have converged. Spin–orbit coupling, which these values lack, raises the small cell's by 22%.", "r²SCAN": 24.6, "PBEsol": 23.2, "RPBE": 21.0, "LAK": 30.1}, {"member": "Mg", "note": "Spin–orbit coupling, which these values lack, raises the small cell's by 117%.", "r²SCAN": 4.99, "PBEsol": 4.81, "RPBE": 4.83, "LAK": 5.35}, {"member": "Si", "note": "Spin–orbit coupling, which these values lack, raises the small cell's by 31%.", "r²SCAN": 39.3, "PBEsol": 35.8, "RPBE": 34.5, "LAK": 41.0}, {"member": "Cl", "note": "Spin–orbit coupling, which these values lack, raises the small cell's by 16%.", "r²SCAN": 60.5, "PBEsol": 57.3, "RPBE": 55.3, "LAK": 68.2}, {"member": "Ti", "note": "Its final runs have a smearing of 0.03 eV, in place of our usual 0.1, unless this note says otherwise. The small cell's value is 22% higher, so the large one's may not have converged. Spin–orbit coupling, which these values lack, raises the small cell's by 20%. The functionals differ widely here. A magnetic defect's scattering depends on how near each puts its spin-split levels to the Fermi level, so the first one's value is no surer than the others'.", "r²SCAN": 11.6, "PBEsol": 17.6, "RPBE": 15.1}, {"member": "Co", "note": "Its final runs have a smearing of 0.03 eV, in place of our usual 0.1, unless this note says otherwise. The small cell's value is 24% higher, so the large one's may not have converged. Spin–orbit coupling, which these values lack, raises the small cell's by 117%.", "r²SCAN": 4.32, "PBEsol": 4.76, "RPBE": 4.25}, {"member": "Ni", "note": "Its final runs have a smearing of 0.03 eV, in place of our usual 0.1, unless this note says otherwise. The small cell's value is 30% lower, so the large one's may not have converged. Spin–orbit coupling, which these values lack, raises the small cell's by 166%. It has a moment only in r²SCAN, and r²SCAN tends to overstate metals' moments.", "r²SCAN": 8.74, "PBEsol": 10.6, "RPBE": 10.2}, {"member": "Cu", "note": "Spin–orbit coupling, which these values lack, raises the small cell's by 149%.", "r²SCAN": 5.4, "PBEsol": 5.45, "RPBE": 5.19, "LAK": 5.06}, {"member": "Ru", "note": "The small cell's value is 30% higher, so the large one's may not have converged. Spin–orbit coupling, which these values lack, raises the small cell's by 57%.", "r²SCAN": 0.878, "PBEsol": 0.798, "RPBE": 0.768, "LAK": 1.04}, {"member": "W", "note": "The small cell's value is 32% higher, so the large one's may not have converged. Its r²SCAN energy of formation is about 0.3 eV lower than in the small cell, and so may not have converged. Spin–orbit coupling, which these values lack, raises the small cell's by 17%.", "r²SCAN": 12.7, "PBEsol": 11.8, "RPBE": 11.7, "LAK": 14.1}], "agreement": {"margin": 0.1, "PBEsol against r²SCAN": {"on_each_member's_sign": {"agree": 13, "disagree": 0}, "on_each_pair's_order": {"agree": 76, "disagree": 1, "too_close_to_tell": 1}, "mean_difference": -0.272, "mean_absolute_difference_as_percent_of_the_mean_size": 9.1, "mean_absolute_difference_in_changes_between_members_as_percent_of_their_mean_size": 13.9}, "RPBE against r²SCAN": {"on_each_member's_sign": {"agree": 13, "disagree": 0}, "on_each_pair's_order": {"agree": 77, "disagree": 1}, "mean_difference": -1.09, "mean_absolute_difference_as_percent_of_the_mean_size": 10.9, "mean_absolute_difference_in_changes_between_members_as_percent_of_their_mean_size": 15.5}, "LAK against r²SCAN": {"on_each_member's_sign": {"agree": 10, "disagree": 0}, "on_each_pair's_order": {"agree": 44, "disagree": 1}, "mean_difference": 2.21, "mean_absolute_difference_as_percent_of_the_mean_size": 11.5, "mean_absolute_difference_in_changes_between_members_as_percent_of_their_mean_size": 13.6}}}]}